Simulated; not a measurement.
{"formula": "Dy3CuGeSe7", "space_group": "P6_3", "property": "point defect", "of": {"defect": "Dy vacancy"}, "method": {"name": "r²SCAN supercell at one k-point, searched from several starting structures in PBEsol, corrected for its size, and set against HSE06's band edges", "program": "VASP 6.6.1, with our DFT code for the band edges and the permittivity, and pydefect 0.10.1 for the correction", "known_error": "This sort of defect wasn't checked systematically, but donors' levels deeper than 0.1 eV were 0.4 eV from measured ones on average, and anion vacancies' 0.6 eV, and localised holes were up to 0.8 eV too deep; formation energies were 0.5 eV off for Schottky and Frenkel pairs, nearly all in halides, and a like calculation of neutral oxygen vacancies was 0.8 eV off."}, "notes": ["Charges from +3 to −3 were calculated, in a supercell of 48 atoms whose images lie 10.2 Å apart. There, at one mean-value k-point, away from Γ, VASP relaxed 49 defect structures with PBEsol, and then, with r²SCAN, the best at each charge that the defect held. A relaxation stops, often at its first step in the second functional, once it is predicted to gain under 4 meV more in the first or 8 meV in the second, and that gain is counted. One that runs out of steps may have up to 50 meV left. The size correction (after Kumagai and Oba) uses a static permittivity of 16.3 to 16.6 by axis.", "Aligned by the mean electrostatic potential, HSE06's valence-band top lies 0.38 eV below r²SCAN's, and its conduction-band bottom 0.18 eV above r²SCAN's, whose gap is 1.48 eV with the supercell's settings. The 4f electrons of Dy are held in the core, so any band edge, level or trapping that they would bring is left out. Unless it is said below, a deep level stays put while those edges move, so its depth changes by that edge's shift.", "At a charge of −1 or above, the vacancy's holes can bond the anions around it in many ways. So further starting structures brought those anions together, or moved one towards the empty site. The most promising new structures, if any, were also relaxed in r²SCAN, and count where it finds them clearly lower. A still lower one isn't ruled out.", "The remaining notes are on the crystal's structure and ground state.", "Dy is calculated as trivalent, with its 4f electrons held in the core, so their moment and levels are left out. Its PAW file is pslibrary's, regenerated with an added f projector that was set by agreement with VASP.", "r²SCAN puts Cu's and Ag's filled d levels too high, so such a compound's gap is typically 0.6 to 1.1 eV too narrow, and can close."], "caution": "Some of these results are doubtful; see the notes after them.", "values": {"host_band_gap_eV": 2.04, "stable_charges": [1, -2, -3], "further_charges_may_be_stable": true, "transition_levels": [{"charges": "+1/-2", "above_valence_band_eV": 0.41, "below_conduction_band_eV": 1.63}, {"charges": "-2/-3", "above_valence_band_eV": 1.03, "below_conduction_band_eV": 1.01, "kind": "hole localised at the defect"}], "formation_energy_with_fermi_level_at_valence_band_top_eV": {"+3": 2.84, "+1": 2.42, "-1": 3.55, "-2": 3.65, "-3": 4.67}, "formation_energy_with_fermi_level_in_mid_gap_eV": 1.61, "growth_for_these_energies": {"favours_the_defect": "most", "chemical_potentials_from_elements_at_0_K_eV": {"Dy": -4.79}, "in_equilibrium_with": ["the phases into which the crystal would decompose, in its place", "elemental Ge", "solid Dy₂Se₃ (structure by analogy)", "solid GeSe₂ from the Materials Project"]}, "unpaired_electrons_outside_4f_shells": {"+1": 0, "-2": 1, "-3": 0}}, "structure": {"cell": {"a": 10.234, "c": 6.168}, "sites": [["Dy", "6c", 0.1411, 0.3574, 0], ["Cu", "2a", 0, 0, 0.4271], ["Ge", "2b", "1/3", "2/3", 0.5832], ["Se", "2b", "1/3", "2/3", 0.2031], ["Se", "6c", 0.0931, 0.5719, 0.746], ["Se", "6c", 0.107, 0.262, 0.4485]], "relaxed_in": "r²SCAN", "starting_structure": "a measured one from the Crystallography Open Database"}, "ground_state": {"method": "r²SCAN", "program": "our DFT code", "energy_above_hull_meV_per_atom": 7, "magnetic_order_without_4f_moments": "none"}, "notes_on_the_results": {"notes": ["The level (+1/−2) is where those two charges cross, but the charge 0 may be stable between them, since its hole might trap itself in so polar a crystal, and no distortion that would trap it was calculated. The charge of +1 may not be stable at all, since the state at a charge of 0 may lie lower. At the level (−2/−3) the hole is localised on a single Cu (one with 3 Se neighbours). Its energy is taken from the orbital that it empties, in the distorted cell with that orbital filled, since r²SCAN would spread it out, and moves with the valence-band top from r²SCAN to HSE06. In our tests holes that spread this far over their neighbours came out 0.2 to 0.3 eV too deep in a cell of the usual size.", "At a charge of −3, its 7 nearest Se (at first 2.84 to 3.21 Å away) move about 0.1 Å outwards, and its nearest Cu (at first 3.22 Å away) moves by under 0.05 Å on average. At a charge of +1, one Se atom nearby moves 2.3 Å towards the site, and then has 1 Cu at 2.29 Å and 2 Se at 2.44 to 2.56 Å. At a charge of −2 the defect has the localised hole. 43% of its orbital is on one Cu, with 26% in all on two Se nearby. The Cu's 3 bonds to Se, of 2.33 to 2.37 Å, change by between −0.05 and +0.01 Å.", "At a charge of −1 it or the atoms near it can rearrange, but the best such structure that was found misses being stable by 0.31 eV where it comes nearest: its 7 nearest Se (at first 2.84 to 3.21 Å away) move by up to 0.2 Å outwards and 0.4 Å inwards, and its nearest Cu (at first 3.22 Å away) moves about 0.05 Å outwards, and two Se have formed a bond of 2.61 Å.", "These energies put the crystal 7 meV per atom above its competing phases of other formulas, which is within the functional's error, so it is taken as level with them, which narrows the chemical potentials' range or fixes them.", "The following capture's numbers are only for information, and aren't settled, since the carrier is loosely trapped, and in GaN such a one's emission came out 0.8 eV too low. At a charge of −2 the defect can capture an electron from the conduction-band bottom, which frees 1.01 eV. The atoms then move, by 3.2 amu^½ Å in mass-weighted distance, and give 0.27 eV to phonons, so the emission peaks at 0.73 eV. Of that relaxation, 0.09 eV is the correction for the cell's size, mostly for the ions' polarisation beyond it. The motion and its forces are only those within the cell. By the forces that set off that motion, the phonons' mean energy is 17 meV, and so the Huang–Rhys factor is 16. That makes the band 0.16 eV wide at half its height in the cold, and 0.29 eV at 300 K. The two states' parabolas cross 0.49 eV up, which is the classical barrier to capture without light. Any error in HSE06's gap passes into these energies.", "These further numbers aren't settled. By r²SCAN's own states, at +3, +1, 0, −1, −2 and −3, without the trapped one, (0/−1) lies 0.63 eV inside the valence band, and (+1/−2) lies 0.43 eV above the valence-band top.", "With the Fermi level less than 0.48 eV below the conduction-band bottom its energy is below zero, so it would form until it had pushed the Fermi level back.", "The size correction reaches 1.6 eV, so the energy at a charge of −3 is less sure. Only the nearest neighbours are listed, so longer bonds may be left out."]}, "run_times": {"this_property": ["Our DFT code, r²SCAN single point (24 atoms, 36 k-points): 47 s on 4 vCPUs (AMD EPYC).", "Our DFT code, HSE06 single point with band energies (24 atoms, 45 k-points, bands at 2 k-points): 5.0 min on 32 vCPUs (AMD EPYC).", "Our DFT code, r²SCAN single point with band energies (24 atoms, 45 k-points, bands at 4 k-points): 56 s on 4 vCPUs (AMD EPYC).", "Our DFT code, r²SCAN DFPT Γ-point phonons, permittivity and Born charges with their ground state (24 atoms, 45 k-points, 288-point k-mesh for the field's response in a reduced basis): 59 min on 16 vCPUs (AMD EPYC).", "pydefect, finite-size charge corrections, 64 runs: 2 to 5 s each on 4 vCPUs (AMD EPYC), summing to 2.9 min.", "Its runs, timed or not, include those on the perfect crystal, and any on an element, but not those behind its hull of competing phases."]}}